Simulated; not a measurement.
{"formula": "Sc4Ag", "space_group": "C2/m", "property": "a calculation that gave no result", "of": {"calculation": "the spins' linear response", "settings": {"transition": "Curie", "functional": "r2SCAN"}}, "method": {"name": "the spins' linear response, for the crystal as relaxed in r²SCAN", "program": "dft"}, "caution": "The crystal's structure or ground state is in some doubt; see the notes after the results.", "structure": {"cell": {"a": 11.308, "b": 3.425, "c": 7.711, "beta": 129.24}, "sites": [["Sc", "4i", 0.2395, 0, 0.8215], ["Sc", "4i", 0.4338, 0, 0.6362], ["Ag", "2a", 0, 0, 0]], "relaxed_in": "r²SCAN", "starting_structure": "a calculated one from the Alexandria database"}, "ground_state": {"method": "r²SCAN", "program": "dft", "energy_above_hull_meV_per_atom": 65, "magnetic_order": "ferromagnetic", "kind_of_order_is_decided_in_this_method": false}, "notes_on_the_results": {"notes": ["The calculation in r²SCAN gave no ordering temperature. The response couldn't be completed, as happens where a moment dies on the finer mesh or the state is unstable, so there are no values.", "The remaining notes are on the crystal's structure and ground state.", "The magnetic order is undecided, since a rougher run with opposed spins, which are slight within the atomic spheres, ended near or below parallel spins and wasn't followed up. DFT often gives a metal weak moments that the real one lacks, so this one's may not be real."]}, "run_times": {"this_calculation": ["r²SCAN single point (5 atoms, 135 k-points, spin-polarised, light settings): 13 s on 4 vCPUs (AMD EPYC).", "r²SCAN single point with exchange couplings, stopped by an error (5 atoms, 800 k-points, spin-polarised): 2.3 min on 16 vCPUs (AMD EPYC).", "Together these used 37 vCPU-minutes."]}}